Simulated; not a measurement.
{"material": "amorphous Sb₃₇Te₅₄Se₉", "family": "selector and phase-change alloys", "design": {"base": "Te", "second": "Se", "second_percent": 9, "third": "Sb", "third_percent": 37, "fourth": null, "fourth_percent": 0}, "nominal_atomic_percent": {"Sb": 37.0, "Se": 9.0, "Te": 54.0}, "method": "One cell of this glass, which learned potentials quenched from the melt and DFT then relaxed. One cell's values scatter about the glass's. The melts were cooled under a load, which was chosen to bring six trial glasses near their measured densities. So fast a quench leaves more disorder than a real glass has, and the composition may really crystallise or unmix. VASP then calculated the cells in r²SCAN+rVV10 at one k-point, without spin. A cell counts as relaxed if no force is over 0.15 eV/Å. A learned potential proposes how the ions follow a strain or a field, and directions in which it slides are pinned. That can leave one cell's modulus a fifth too high. The moduli are Voigt's averages, an upper bound. Neighbours are counted within 0.4 Å of the sum of their covalent radii but not across four-membered rings, and their means are over the atoms. The mean bond length averages each kind of bond's median. The formation energy is from the elements' crystals and molecules, whose runs had their own cutoff and k-meshes, with no correction. The electrons' responses are plain r²SCAN's. The spectrum is of independent electrons on a finer mesh, with the empty bands raised by HSE06's shift. Tauc's line is fitted where α is 100,000 to 400,000 per cm. The index is at 1550 nm, from that spectrum alone. The index leaves out the defects' absorption, below the Tauc gap or under 0.25 eV in r²SCAN. A nearly gapless cell's index can be a fifth from the others'.", "check_against_measurements": {"summary": "Against measurements on chalcogenide films and glasses, this method's mean error, and its root-mean-square error in a change, were: density 3% low and 4% (32 cases, and 1 with no value); Young's modulus 14% low and 20% (32 cases); index 7% high and 11% (18 cases); dielectric constant κ 4% high and 24% (8 cases, and 2 with no value); Tauc gap 22% low and 29% (27 cases). Over amorphous materials of all sorts, they were 1% high and 2% for 50 bond lengths, and 1% high and 13% for 53 coordination numbers. Between like materials the Tauc gap did no better than predicting no change. There were too few cases to judge dielectric constant κ. No formation energy or thermal conductivity was compared.", "properties": {"density": {"bar": "met", "least_change_taken_as_resolved": "10%"}, "Young's modulus": {"bar": "missed, with an error in a change of 20%, against a bar of 13% and 44% for predicting no change", "least_change_taken_as_resolved": "22%"}, "refractive index": {"bar": "missed, with an error in a change of 11%, against a bar of 3.5% and 22% for predicting no change", "least_change_taken_as_resolved": "13%"}, "mean bond length": {"bar": "missed, with an error in a change of 2.7% among films, against a bar of 2% and 22% for predicting no change", "least_change_taken_as_resolved": "4%"}, "mean coordination number": {"bar": "missed, with an error in a change of 13% (15% among films), against a bar of 10% and 69% for predicting no change", "least_change_taken_as_resolved": "17%"}}, "failed": {"Tauc gap, between like materials": "an error in a change of 29%, against a bar of 9% and 24% for predicting no change"}}, "atoms_in_the_cell": {"Sb": 36, "Se": 9, "Te": 53}, "density_g_per_cm3": 5.822, "youngs_modulus_gpa": 21.307, "mean_coordination": 2.612, "mean_bond_length_angstrom": 2.868, "formation_energy_ev_per_atom": -0.019, "refractive_index": 5.109, "tauc_gap_ev": 0.538, "bulk_modulus_gpa": 18.342, "shear_modulus_gpa": 8.155, "hse06_gap_between_levels_at_gamma_ev": 0.341, "failures": ["It gave no response to a field. Its gap in r²SCAN is under 0.25 eV, which is too narrow for a finite field."], "structure_from_the_learned_potential": {"cubic_cell_side_angstrom": 14.838, "positions_angstrom": {"Sb": [[0.748, 4.797, 6.976], [7.754, 8.937, 12.133], [12.369, 1.816, 5.125], [9.553, 5.089, 7.531], [1.956, 1.026, 8.016], [12.793, 12.601, 5.421], [12.334, 3.216, 1.297], [1.751, 12.284, 6.706], [2.545, 11.937, 11.334], [8.459, 0.338, 1.21], [2.428, 13.339, 1.425], [2.087, 9.066, 3.098], [1.077, 3.523, 10.892], [12.261, 11.532, 1.209], [12.019, 7.967, 11.476], [5.793, 6.218, 8.995], [8.043, 7.271, 3.98], [0.863, 4.819, 0.563], [14.733, 7.328, 8.919], [9.015, 11.578, 3.001], [5.523, 10.809, 9.308], [13.027, 11.694, 9.391], [7.864, 4.208, 13.6], [4.028, 5.523, 12.624], [5.416, 1.459, 4.661], [13.608, 8.673, 4.898], [13.996, 8.354, 0.177], [4.732, 3.215, 1.181], [5.794, 5.657, 4.916], [7.402, 9.052, 6.219], [8.895, 13.256, 7.485], [9.861, 7.7, 14.762], [5.465, 13.074, 13.817], [1.414, 2.423, 3.834], [0.142, 0.253, 11.773], [12.094, 2.785, 12.323]], "Se": [[4.972, 12.762, 1.499], [12.585, 0.792, 10.759], [0.765, 13.713, 9.643], [14.13, 10.791, 6.909], [7.476, 8.895, 14.721], [10.739, 2.534, 3.23], [12.729, 6.566, 13.662], [3.566, 1.01, 2.865], [4.803, 13.021, 10.539]], "Te": [[8.768, 0.652, 5.45], [5.995, 3.897, 11.328], [14.501, 9.3, 11.059], [7.027, 14.069, 3.673], [4.743, 8.12, 2.546], [9.981, 10.917, 5.65], [10.739, 9.333, 2.421], [13.009, 5.381, 10.07], [0.292, 14.436, 5.414], [2.443, 5.785, 9.914], [4.143, 14.128, 6.826], [5.158, 8.049, 11.306], [1.36, 7.832, 5.654], [6.922, 3.353, 3.067], [1.811, 7.329, 14.505], [13.864, 4.231, 4.744], [7.327, 0.416, 9.058], [2.79, 14.368, 13.6], [6.405, 1.376, 14.313], [14.126, 12.833, 13.3], [2.745, 10.132, 9.011], [10.968, 10.175, 13.147], [2.494, 3.182, 13.729], [9.466, 5.302, 1.31], [10.773, 9.923, 8.963], [8.891, 11.727, 10.054], [10.201, 5.806, 4.927], [8.231, 7.689, 8.759], [9.58, 3.097, 11.047], [14.636, 1.495, 1.58], [2.559, 4.898, 2.822], [9.122, 6.42, 12.079], [11.12, 13.668, 2.739], [1.879, 10.778, 0.347], [14.478, 11.375, 2.891], [10.743, 2.424, 7.349], [11.814, 13.928, 7.877], [8.823, 0.414, 11.319], [4.75, 7.864, 6.757], [6.235, 10.177, 3.615], [6.085, 12.046, 6.756], [3.168, 3.371, 6.441], [12.399, 7.36, 7.18], [5.823, 5.716, 0.124], [11.223, 1.163, 14.479], [13.44, 6.806, 2.459], [6.931, 4.059, 7.036], [3.295, 1.776, 10.377], [8.45, 12.691, 14.746], [4.094, 10.416, 13.491], [11.629, 12.682, 11.986], [14.423, 2.638, 8.436], [3.079, 11.431, 4.32]]}}, "structure_relaxed_by_dft": {"cubic_cell_side_angstrom": 15.01, "positions_angstrom": {"Sb": [[0.883, 4.82, 7.197], [7.987, 9.006, 12.306], [12.656, 1.974, 5.033], [9.691, 5.045, 7.693], [1.967, 0.952, 8.221], [13.072, 12.742, 5.375], [12.384, 3.347, 1.237], [1.869, 12.404, 6.81], [2.647, 12.031, 11.44], [8.44, 0.421, 1.323], [2.3, 13.698, 1.038], [2.019, 9.163, 3.286], [1.232, 3.539, 11.128], [12.422, 11.764, 1.161], [12.199, 7.959, 11.617], [5.97, 6.439, 9.069], [8.194, 7.238, 4.06], [0.827, 4.912, 0.564], [14.998, 7.423, 9.126], [9.08, 11.727, 2.994], [5.579, 10.75, 9.303], [13.162, 11.797, 9.418], [7.89, 4.22, 13.813], [4.132, 5.709, 12.866], [5.357, 1.425, 4.781], [13.698, 8.802, 5.124], [14.128, 8.428, 0.172], [4.792, 3.316, 1.315], [5.828, 5.8, 5.035], [7.54, 9.245, 6.1], [9.071, 13.26, 7.489], [10.086, 7.716, 14.943], [5.514, 13.166, 14.017], [1.426, 2.597, 3.947], [15.006, 0.207, 11.891], [12.074, 2.642, 12.394]], "Se": [[4.816, 13.18, 1.48], [12.574, 0.645, 10.825], [0.756, 13.925, 9.721], [14.3, 10.898, 6.907], [7.718, 9.0, 14.891], [10.895, 2.733, 3.267], [12.872, 6.604, 13.813], [3.51, 1.096, 2.992], [4.97, 12.946, 10.634]], "Te": [[8.921, 0.526, 5.443], [6.034, 4.052, 11.534], [14.645, 9.394, 11.225], [7.008, 14.24, 3.724], [4.684, 8.053, 2.811], [10.165, 10.824, 5.591], [10.905, 9.553, 2.408], [13.377, 5.423, 10.291], [0.308, 14.577, 5.57], [2.541, 5.847, 10.175], [4.185, 14.197, 7.032], [5.356, 8.229, 11.478], [1.303, 7.95, 5.788], [6.922, 3.388, 3.311], [1.74, 7.419, 14.601], [14.094, 4.468, 4.963], [7.753, 0.503, 8.712], [2.853, 14.571, 13.388], [6.408, 1.481, 14.568], [14.153, 12.906, 13.295], [2.79, 10.186, 9.093], [11.19, 10.286, 13.23], [2.626, 3.316, 13.977], [9.668, 5.349, 1.338], [10.94, 9.968, 9.024], [9.03, 11.791, 10.099], [10.35, 5.895, 5.12], [8.456, 7.815, 8.705], [9.518, 2.934, 11.187], [14.711, 1.65, 1.773], [2.53, 5.037, 2.823], [9.282, 6.458, 12.232], [11.163, 13.787, 2.77], [1.843, 10.976, 0.445], [14.641, 11.538, 2.843], [10.965, 2.348, 7.251], [11.932, 13.98, 7.859], [8.3, 0.438, 11.399], [4.885, 8.024, 6.869], [6.279, 10.209, 3.452], [6.128, 12.059, 6.782], [3.248, 3.409, 6.505], [12.587, 7.569, 7.459], [5.961, 5.81, 0.232], [11.337, 1.163, 14.664], [13.598, 6.915, 2.456], [7.035, 4.159, 7.19], [3.441, 1.8, 10.457], [8.429, 12.904, 0.015], [4.061, 10.561, 13.685], [11.595, 12.789, 11.931], [14.672, 2.684, 8.654], [3.092, 11.542, 4.394]]}}, "run_times": ["melt and quench on a learned NEP in LAMMPS, and an anneal on PET-MAD-S 1.6, 6 runs (98 to 102 atoms): 962 to 2,204 s each on 4 vCPUs (AMD EPYC).", "r²SCAN+rVV10 relaxation in VASP, 6 runs (98 to 102 atoms): 998 to 1,869 s each on 16 vCPUs (AMD EPYC, Intel Xeon).", "r²SCAN response to a field in VASP, with no result, 3 runs: 83 to 117 s each on 16 vCPUs (AMD EPYC, Intel Xeon).", "r²SCAN+rVV10 elastic constants in VASP, 5 runs (98 to 102 atoms): 1,213 to 1,509 s each on 16 vCPUs (AMD EPYC, Intel Xeon).", "HSE06 levels in VASP, 4 runs (98 to 102 atoms): 176 to 261 s each on 16 vCPUs (AMD EPYC, Intel Xeon).", "r²SCAN optical spectrum in VASP, 4 runs (98 to 102 atoms): 735 to 1,293 s each on 16 vCPUs (AMD EPYC).", "r²SCAN response to a field in VASP (102 atoms): 3,076 s on 16 vCPUs (AMD EPYC).", "r²SCAN+rVV10 force constants in VASP (102 atoms): 1,057 s on 16 vCPUs (Intel Xeon).", "r²SCAN+rVV10 elastic constants in VASP, with no result: 1,032 s on 16 vCPUs (AMD EPYC)."]}